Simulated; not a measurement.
{"formula": "WP2", "space_group": "Cmc2_1", "property": "relaxed structure and formation energy", "method": {"name": "r²SCAN", "program": "our DFT code", "known_error": "On compounds other than oxides and halides in our tests, it missed measured formation enthalpies by 0.06 eV per atom and volumes by 1.6% on average. Its competing phases and elements may have used any of our builds. Put on one zero, their energies agreed within 0.13 meV per atom in nine of ten, but about one magnetic run in fifty ended in another state."}, "notes": ["A learned potential took the relaxation's first steps, and DFT finished it. No distortion of lower symmetry was looked for, except any that an order of spins or orbitals brings, so the crystal may be unstable against one.", "The values with spin–orbit coupling rest on a further run, with no atom moved. All the others leave it out. In our tests on six compounds, our DFT code and VASP differed by 0.01 eV per atom on average in the coupling's effect on the formation energy.", "The hull is built from a list of measured and predicted phases of these elements, in the same method. Most of those were relaxed by a learned potential and then loosely by DFT, which in a few left the potential's cell as it was.", "In our tests the cohesive energies of 22 transition metals missed by 0.4 eV per atom on average, and a compound carries its elements' errors in proportion.", "The states at the Fermi level are averaged over about 0.1 eV.", "A label such as P1 counts that element's sites, in the structure's order.", "The formation energy is relative to bcc W and black P (measured enthalpies usually start from red P or else from white P, which lies higher).", "A real form can lie above another if it is made at high pressure or temperature. DFT can also misrank two forms, as r²SCAN puts rutile above anatase, and hcp Co above bcc."], "values": {"formation_energy_eV_per_atom": -0.406, "energy_above_hull_meV_per_atom": 15, "cohesive_energy_eV_per_atom": 5.32, "band_gap_eV": 0.0, "states_at_fermi_level_per_eV_per_atom": 0.18, "unenhanced_sommerfeld_coefficient_mJ_per_K2_per_mol_of_atoms": 0.41, "density_g_per_cm3": 9.2, "volume_Å3_per_atom": 14.79, "magnetic_order": "none", "formation_energy_with_spin_orbit_eV_per_atom": -0.382, "band_gap_with_spin_orbit_eV": 0.0, "states_at_fermi_level_with_spin_orbit_per_eV_per_atom": 0.18, "dimensions_of_bonding": 3, "is_polar": true, "nearest_neighbours_Å": {"P–P": 2.16, "W–P": 2.49}, "neighbours": {"W": "7 P (2 at 2.49, 4 at 2.50 and 1 at 2.51 Å) and 4 W (2 at 3.18 and 2 at 3.25 Å)", "P1": "1 P at 2.16 Å and 3 W (2 at 2.50 and 1 at 2.51 Å)", "P2": "1 P at 2.16 Å and 4 W (2 at 2.49 and 2 at 2.50 Å)"}, "lowest_mixture_of_other_formulas": [{"formula": "W2P3", "space_group": "C2/m", "share_of_atoms": 0.667, "formation_energy_eV_per_atom": -0.399, "structure_is_by_analogy": true}, {"formula": "WP4", "space_group": "C2/c", "share_of_atoms": 0.333, "formation_energy_eV_per_atom": -0.294, "structure_is_by_analogy": true}], "energy_above_that_mixture_meV_per_atom": -42}, "measured": ["Measured at an unlisted temperature: a = 3.165 Å, b = 11.160 Å and c = 4.973 Å (Monatshefte für Chemie 114, 817, 1983; COD 1537273). The relaxed volume is 1.0% larger. In the measured cell, the relaxed fractional coordinates put every atom within 0.02 Å of its measured place.", "The measured Debye temperature is 564 K, from the low-temperature heat capacity, on single crystals (Wang et al., arXiv:1708.08877, 2017).", "The measured highest Raman-active phonon that isn't an LO mode is 550 cm⁻¹, by Raman scattering, on a single crystal (Wulferding et al., arXiv:2004.00328, 2020).", "The measured Sommerfeld coefficient is 1.5 mJ/K² per mole of formula units, at low temperatures, by heat capacity, on single crystals (Wang et al., arXiv:1708.08877, 2017).", "Measured: Sommerfeld coefficient 0.5 mJ/(K² mol of atoms) (at low temperatures, by heat capacity, on single crystals).", "Measured: density 9.17 g/cm³ (MoP2 type).", "Measured: volume 14.64 Å³/atom (diffraction)."], "structure": {"cell": {"a": 3.184, "b": 11.17, "c": 4.99}, "sites": [["W", "4a", 0, 0.0934, 0], ["P", "4a", 0, 0.2994, 0.1986], ["P", "4a", 0, 0.4308, 0.8815]], "relaxed_in": "r²SCAN", "before_relaxation": {"source": "a measured one from the Crystallography Open Database", "space_group": "Cmc2_1", "cell": {"a": 3.165, "b": 11.16, "c": 4.973}, "sites": [["W", "4a", 0, 0.0931, 0], ["P", "4a", 0, 0.298, 0.1997], ["P", "4a", 0, 0.4299, 0.8833]]}}, "notes_on_the_results": {"notes": ["Through its 7 P, W shares faces with 2 W, edges with 2 W, and corners with 8 W.", "The crystal lies 15 meV per atom above another structure of this formula, one from our own calculations in space group P-6m2. That structure has a formation energy of −0.421 eV per atom and 16.5 Å³ per atom, and is listed with 3 atoms in its primitive cell. On its own mesh of k-points, that structure's gap is 0.3 eV in r²SCAN (a full calculation, which looks between those k-points, may find it up to 1 eV narrower, or closed).", "The relaxed crystal is itself among the listed phases, one from the Materials Project, and the Materials Project or the COD lists a sample in its space group.", "No lower state came from starting with parallel spins.", "It has no gap, as the valence and conduction bands overlap, by at least 0.63 eV.", "With spin–orbit coupling it has no gap, as the valence and conduction bands overlap by at least 0.75 eV. Without it there is none, as they overlap by at least 0.63 eV. The two overlaps come from different k-points, so a change in them needn't all be the coupling's."]}, "run_times": {"relaxation_and_ground_state": ["Our DFT code, r²SCAN single point, 5 runs (6 atoms): from 8 s (135 k-points, spin-polarised) to 17 s (1,080 k-points) on 4 vCPUs, summing to 57 s.", "Our DFT code, r²SCAN relaxation (6 atoms, 480 k-points, 5 steps): 17 s on 4 vCPUs (AMD EPYC).", "Our DFT code, r²SCAN relaxation (6 atoms, 1,080 k-points, 5 steps): 10 s on 16 vCPUs (AMD EPYC).", "Our DFT code, r²SCAN single point with band energies, 2 runs (6 atoms, 480 k-points): 10 s (bands at 418 k-points) and 17 s (bands at 1,314 k-points) on 16 vCPUs (AMD EPYC).", "Our DFT code, r²SCAN single point with band energies, 2 runs (6 atoms, 480 k-points): 11 s (bands at 30 k-points) and 11 s (bands at 15 k-points) on 4 vCPUs (AMD EPYC).", "Our DFT code, r²SCAN single point with density of states (6 atoms, 300 k-points, 2,400-point k-mesh for the density of states): 15 s on 4 vCPUs (AMD EPYC).", "Our DFT code, r²SCAN+SOC single point with density of states (6 atoms, 300 k-points, 2,400-point k-mesh for the density of states): 22 s on 16 vCPUs (AMD EPYC).", "Our DFT code, r²SCAN+SOC single point with band energies (6 atoms, 300 k-points, bands at 13 k-points): 5 s on 16 vCPUs (AMD EPYC).", "Together these used 24 vCPU-minutes."]}}